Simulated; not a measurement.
{"formula": "CsAu2AsS4", "space_group": "I222", "property": "refractive index and optical absorption", "method": {"name": "r²SCAN+rVV10 by independent particles, moved to HSE06's gap, without excitons, local fields, phonons or spin–orbit coupling", "program": "dft", "known_error": "In our tests on 54 crystals with direct gaps over 1.2 eV, it missed the refractive index measured below the gap by 3% on average, while Abbe numbers were about a quarter too high, and absorption near the edge was often only half the measured."}, "notes": ["Local fields, which are strong in a molecule or a molecular ion, would lower the index most along its bonds, and can halve the birefringence. If p, d or f levels of Au form a band edge, spin–orbit coupling mixes them, which can brighten a weak or forbidden transition, though not one that parity forbids, and can shrink the spread between polarisations.", "The onsets share the error of HSE06's gap. In our tests on 150 semiconductors to which it gave 1 to 4 eV, HSE06 missed the measured gap by 0.3 eV on average, and was up to about 1 eV too narrow in ionic ones.", "Coordinates of k are in the reciprocal axes of the conventional cell.", "The remaining notes are on the crystal's structure and ground state.", "The gap in r²SCAN+rVV10 is typically 20 to 30% too narrow, by our tests."], "caution": "Some of these results are doubtful; see the notes after them.", "values": {"refractive_index_at_long_wavelengths": 2.36, "electronic_permittivity": 5.57, "refractive_index_at_589_nm": 2.55, "refractive_index_at_589_nm_by_polarisation": {"along a": 2.67, "along b": 2.5, "along c": 2.46}, "birefringence_at_long_wavelengths": 0.197, "birefringence_at_589_nm": 0.219, "abbe_number": null, "onset_of_direct_absorption_at_1_per_μm_eV": 2.67, "onset_above_band_gap_eV": 0.44, "onset_of_direct_absorption_at_10_per_μm_eV": 2.97, "direct_absorption_at_589_nm_per_μm": 0, "efficiency_of_an_ideal_solar_cell_0.5_μm_thick_by_direct_absorption_percent": 10.4}, "structure": {"cell": {"a": 6.18, "b": 8.133, "c": 8.877}, "sites": [["Cs", "2a", 0, 0, 0], ["Au", "4j", 0, 0.5, 0.1672], ["As", "2c", 0, 0, 0.5], ["S", "8k", 0.1937, 0.1614, 0.3525]], "relaxed_in": "r²SCAN+rVV10", "starting_structure": "a calculated one from the Alexandria database"}, "ground_state": {"method": "r²SCAN+rVV10", "program": "dft", "energy_above_hull_meV_per_atom": 40, "magnetic_order": "none"}, "notes_on_the_results": {"notes": ["Every transition is moved up by 0.67 eV, which makes the least direct gap 2.23 eV, as in HSE06. That is also its band gap.", "The transition across r²SCAN+rVV10's least direct gap, at the zone-boundary point k = (0, 0, 1), is forbidden or nearly so: its Kane energy 2|p|²/m is under 0.01 eV. The first transition at that point whose mean Kane energy is 1 eV or more lies 1.28 eV higher.", "Direct absorption that is under 1 per μm, but can still matter in a thick piece, begins at the least direct gap of 2.23 eV.", "Some polarisation reaches 1 per μm at 2.45 eV, and at 2.81 eV all of them do, a spread of 0.36 eV. By axis, it is first reached at 2.81 eV along a, 2.45 eV along b and 2.68 eV along c.", "Up to 9 eV, the mean ε₂, smoothed by 0.1 eV, has peaks of 3.3 at 3.4 eV, 8.2 at 5.6 eV, 6.3 at 6.7 eV and 6.9 at 7.6 eV.", "The mean index rises by 0.2163 from 656 to 486 nm, for an Abbe number of 7.2, which doesn't count, since the crystal absorbs at or near those wavelengths.", "Sunlight (AM1.5G) offers 10.1 mA/cm² above the band gap of 2.23 eV, of which a film 500 nm thick on a mirror, with no reflection at its front, absorbs 5.9. With only the radiative loss of a perfect absorber with that gap, a film's efficiency would be 10.4%.", "Spin–orbit coupling, which is left out, narrows the least direct gap by 0.07 eV, and may move the onsets by as much."]}, "run_times": {"this_property": ["HSE06 single point with band energies (8 atoms, 45 k-points, bands at 7 k-points): 28 s on 16 vCPUs (Intel Xeon).", "r²SCAN+rVV10 single point with independent-particle optics (8 atoms, 96 k-points, 48-point k-mesh for the optics, 84 bands, k·p interpolation between the k-points): 48 s on 4 vCPUs (Intel Xeon).", "r²SCAN+rVV10 single point with independent-particle optics (8 atoms, 96 k-points, 1 k-point for the optics, 16 empty bands): 28 s on 4 vCPUs (Intel Xeon).", "Together these used 13 vCPU-minutes."]}}